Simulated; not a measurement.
{"formula": "RuP4", "space_group": "P-1", "property": "an insulator's band gap by Slater's half-occupation idea, a semilocal stand-in for GW", "method": {"name": "the DFT-1/2 method, starting from the crystal as relaxed in r²SCAN", "program": "VASP 6.6.1; Quantum ESPRESSO 7.5 for the free atoms' tabulated potentials", "run_in": "PBEsol-1/2", "in_general": "Ferreira, Marques and Teles's method (2008) adds to PBEsol the change in an atom's potential on losing half an electron, cut off to give the widest gap. It is self-consistent, without spin–orbit coupling. Against Tran and Blaha's measured gaps (2017), ours average 0.3 eV too wide for 32 semiconductors (at worst 1.0), and too narrow for five wide-gap oxides (0.5), seven wide-gap halides (1.0), and copper(I) oxide and halides (0.9). Quantum ESPRESSO's atomic code gives that change in the potential, and VASP the levels. Our own scripts trim the change, add it to the PAW data, choose the shells and radii, and find the band edges.", "caveats": ["Its base functional and its rule for d shells were kept here partly because the alternatives overshot measured gaps further, and this crystal may have been among those compared."]}, "caution": "Some of these results are doubtful; see the notes after them.", "values": {"band_gap_in_PBEsol-1/2_in_eV": 1.43, "excess_of_the_least_direct_gap_over_the_band_gap_in_PBEsol-1/2_in_eV": 0.16}, "structure": {"cell": {"a": 4.732, "b": 7.17, "c": 7.548, "alpha": 111.1, "beta": 90.37, "gamma": 100.52}, "sites": [["Ru", "1a", 0, 0, 0], ["Ru", "2i", 0.0587, 0.6265, 0.3291], ["P", "2i", 0.1787, 0.1616, 0.7849], ["P", "2i", 0.2059, 0.7042, 0.8759], ["P", "2i", 0.273, 0.4272, 0.4508], ["P", "2i", 0.3409, 0.914, 0.5625], ["P", "2i", 0.3912, 0.1691, 0.2316], ["P", "2i", 0.4016, 0.6317, 0.0993]], "relaxed_in": "r²SCAN", "starting_structure": "a measured one from the Crystallography Open Database"}, "notes_on_the_results": {"notes": ["Band gap in PBEsol-1/2, by VASP, on the structure that r²SCAN gave: 1.43 eV, indirect, from a point near k = (−0.23, 0.36, 0.21) to a point near k = (−0.18, 0.06, 0.36). At their nearest, the two edges' k-points lie 0.27 Å⁻¹ apart. The least direct gap is 1.59 eV, at a point near k = (−0.22, 0.31, 0.2). Here k is in the reciprocal axes of the conventional cell.", "In plain PBEsol, the valence top's projection on the atoms' orbitals is 47% Ru d and 40% P p. Half an electron was taken from Ru 4d. A quarter of an electron was taken from P 3p, since its atoms are bonded to corrected atoms and share the hole with them.", "The radii were scanned on a coarser k-mesh, where plain PBEsol gives a gap of 1.04 eV. Each shell was scanned with the other kept shells corrected. With Ru 4d's potential cut off at 2.01, 2.35 and 2.74 Å, the gap is 1.33, 1.43 and 1.33 eV, against 1.13 without it, so 2.35 Å was taken. With P 3p's potential cut off at 1.47, 1.72 and 2.01 Å, the gap is 1.39, 1.43 and 1.39 eV, against 1.29 without it, so 1.72 Å was taken.", "With the correction, the projection is 47% Ru d and 40% P p at the valence top, and 52% Ru d, 22% P s and 19% P p at the conduction bottom. Both edges have much Ru d in them. The correction lowers all of a shell's orbitals alike, so the method is unreliable for such a gap.", "Band gap in r²SCAN itself, by our DFT code in the ground state: 1.31 eV, indirect, from a point near k = (−0.23, 0.37, 0.23) to a point near k = (−0.18, 0.06, 0.36)."], "on_the_method": {"caveats": ["With the correction, the projection is 47% Ru d and 40% P p at the valence top, and 52% Ru d, 22% P s and 19% P p at the conduction bottom. Both edges have much Ru d in them. The correction lowers all of a shell's orbitals alike, so the method is unreliable for such a gap."]}}, "run_times": {"this_calculation": ["VASP, PBEsol-1/2 ground state and band-edge search, with the coarser runs that choose the correction (15 atoms, 45 k-points): 8.8 min on 16 vCPUs (AMD EPYC)."]}}